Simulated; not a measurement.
{"formula": "ScInAl", "space_group": "P-6m2", "property": "orbital make-up of the electronic states", "method": {"name": "r²SCAN, with Löwdin's projections of the states", "program": "our DFT code", "known_error": "In our tests on 61 crystals, our DFT code and VASP agreed within 0.05 eV on a centre and 1 point on a share nine times in ten, but another choice of orbitals often changes a share by 10 to 60% of itself, and typically moves a centre by 0.1 eV, or by 0.3 for an early metal's d and 0.7 for a metal's p."}, "notes": ["Our DFT code projects the states on free atoms' orbitals, made orthogonal by Löwdin's method, and our own script averages over energy, so counts and shares are approximate.", "A shell's centre is the mean energy of the middle 80% of its filled states, over all its element's atoms, and its marks are the means around their 10% and 90% points. Its count includes its share of the bonds, so a formally empty shell has one too.", "Energies are from the Fermi level, and states are counted down to −17 eV. A shell may have gaps between its marks, so its centre is a mean and needn't be a level. Weight in a distant band can pull a mark far out, and the centre too.", "Densities of states are of both spins, and are converged to about 5%, except beside narrow peaks and in dips. Those at the Fermi level are averaged over about 0.1 eV, so beside a steep edge they take in its tail.", "The rest of the states lies in shells that aren't named, such as most elements' outer s, or in no orbital, as between the atoms. Most metals' empty p shells aren't projected on, so their neighbours' counts and shares take in part of that weight.", "The d shell of Sc is wide enough to take in part of the neighbours' states, so its weight in the filled states and at the Fermi level can be too high.", "These states are calculated without spin–orbit coupling, which would split In 5p."], "values": {"filled_shells": {"Sc 3d": {"electrons_per_atom": 2.0, "centre_eV": -1.69, "lower_mark_eV": -5.3, "upper_mark_eV": -0.3}, "In 5s": {"electrons_per_atom": 1.0, "centre_eV": -6.79, "lower_mark_eV": -9.1, "upper_mark_eV": -2.9}, "In 5p": {"electrons_per_atom": 2.4, "centre_eV": -3.46, "lower_mark_eV": -7.2, "upper_mark_eV": -1.0}, "Al 3p": {"electrons_per_atom": 2.3, "centre_eV": -3.33, "lower_mark_eV": -7.5, "upper_mark_eV": -0.9}}, "states_at_the_fermi_level_per_eV_per_atom": 0.39, "mean_states_per_eV_per_atom_in_ranges_from_the_fermi_level": {"−1.5 to 0 eV": 0.47, "−0.3 to 0 eV": 0.42, "0 to 0.3 eV": 0.34, "0 to 1.5 eV": 0.67}, "shares_at_the_fermi_level_percent": {"Sc 3d": 59, "Al 3p": 16, "In 5p": 14, "In 5s": 3, "the rest": 8}, "states_at_the_fermi_level_per_eV_per_atom_of_its_element": {"Sc 3d": 0.69, "In 5s": 0.032, "In 5p": 0.16, "Al 3p": 0.19}}, "structure": {"cell": {"a": 4.645, "c": 3.266}, "sites": [["Sc", "1a", 0, 0, 0], ["In", "1d", "1/3", "2/3", 0.5], ["Al", "1f", "2/3", "1/3", 0.5]], "relaxed_in": "r²SCAN", "starting_structure": "a calculated one from the Alexandria database"}, "ground_state": {"method": "r²SCAN", "program": "our DFT code", "energy_above_hull_meV_per_atom": 86, "magnetic_order": "none"}, "notes_on_the_results": {"notes": ["Within 1.5 eV of the Fermi level the density of states, per eV and atom and averaged over about 0.1 eV, is highest (1.34) at +1.20 eV. Within 1.5 eV of the Fermi level it is lowest (0.33) at +0.20 eV."]}, "run_times": {"this_property": ["Our DFT code, r²SCAN single point with density of states (3 atoms, 891 k-points, 5,120-point k-mesh for the density of states): 27 s on 4 vCPUs (Intel Xeon)."]}}